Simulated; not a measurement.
{"formula": "Ba13Sn8Si6As22", "space_group": "I-42m", "property": "point defect", "of": {"defect": "La on Ba's site", "site": ["Ba", "16j", 0.1255, 0.367, 0.5844]}, "method": {"name": "r²SCAN+rVV10 supercell at one k-point, searched from several starting structures in PBEsol, corrected for its size, and set against HSE06's band edges", "program": "VASP 6.6.1, with our DFT code for the band edges and the permittivity, and pydefect 0.10.1 for the correction"}, "notes": ["Charges from +1 to −1 were calculated, in a supercell of 49 atoms whose images lie 12.3 Å apart. There, at one mean-value k-point, away from Γ, VASP relaxed 13 defect structures with PBEsol, and then, with r²SCAN+rVV10, the best at each charge that the defect held. A relaxation stops, often at its first step in the second functional, once it is predicted to gain under 4 meV more in the first or 8 meV in the second, and that gain is counted. One that runs out of steps may have up to 50 meV left. The size correction (after Kumagai and Oba) uses a static permittivity taken as 20 to 23 by axis. In our DFT code's perturbation theory with r²SCAN a polar vibration is too near zero in frequency to fix the permittivity, and that vibration is taken as real and very soft. Of three sites it is on the one that is lowest at a charge of +1, by 0.24 and 0.24 eV in PBEsol. Its other charges were started only there, and on another site its levels may differ.", "This La has its usual valence at a charge of +1, so at −1 the last electrons may be trapped on the host's atoms beside it. Only the nearest neighbours are listed, so longer bonds may be left out."], "caution": "Some of these results are doubtful; see the notes after them.", "structure": {"cell": {"a": 14.488, "c": 13.624}, "sites": [["Ba", "2a", 0, 0, 0], ["Ba", "8i", 0.1675, 0.1675, 0.326], ["Ba", "16j", 0.1255, 0.367, 0.5844], ["Sn", "16j", 0.0497, 0.2279, 0.8334], ["Si", "4d", 0, 0.5, 0.25], ["Si", "8i", 0.0846, 0.0846, 0.5994], ["As", "4e", 0, 0, 0.2844], ["As", "8g", 0.1868, 0, 0.5], ["As", "8i", 0.1695, 0.1695, 0.9738], ["As", "8i", 0.1791, 0.1791, 0.6981], ["As", "16j", 0.0922, 0.3982, 0.3444]], "relaxed_in": "r²SCAN+rVV10", "starting_structure": "a measured one from the Crystallography Open Database"}, "values": {"host_band_gap_eV": 1.18, "stable_charges": [1, -1], "further_charges_may_be_stable": true, "transition_levels": [{"charges": "+1/-1", "above_valence_band_eV": 1.03, "below_conduction_band_eV": 0.14}], "formation_energy_with_fermi_level_at_valence_band_top_eV": {"+1": 0.07, "-1": 2.14}, "formation_energy_with_fermi_level_in_mid_gap_eV": 0.66, "growth_for_these_energies": {"favours_the_defect": "most", "chemical_potentials_from_elements_at_0_K_eV": {"La": -3.48, "Ba": -2.88}, "in_equilibrium_with": ["solid BaSiAs₂ from Alexandria", "solid Ba₃Si₄As₆ (structure by analogy)", "solid BaSn₂As₂ (structure by analogy)", "solid LaAs from the Materials Project"]}}, "ground_state": {"method": "r²SCAN+rVV10", "program": "our DFT code", "energy_above_hull_meV_per_atom": 0, "magnetic_order": "none"}, "notes_on_the_results": {"notes": ["Aligned by the mean electrostatic potential, HSE06's valence-band top lies 0.15 eV below r²SCAN+rVV10's, and its conduction-band bottom 0.12 eV above r²SCAN+rVV10's, whose gap is 0.90 eV with the supercell's settings. These values leave out spin–orbit coupling, which narrows the ground state's gap by 0.02 eV. Unless it is said below, a deep level stays put while those edges move, so its depth changes by that edge's shift.", "The level (+1/−1) is where those two charges cross, but the charge 0 may be stable between them, since not every starting structure settled in the search for a distortion that traps its electron. The charge of −1 may not be stable at all, since the state at a charge of 0 may lie lower.", "At a charge of +1, it has 7 As at 3.11 to 3.45 Å, 1 Si at 3.35 Å and 1 Sn at 3.57 Å, where Ba had 7 As at 3.23 to 3.61 Å, 1 Si at 3.48 Å and 1 Sn at 3.57 Å. At a charge of −1, it has 7 As at 3.15 to 3.56 Å, 2 Sn at 3.22 to 3.56 Å and 1 Si at 3.42 Å, where Ba had 7 As at 3.23 to 3.61 Å, 1 Si at 3.48 Å and 1 Sn at 3.57 Å, and 2 Sn atoms have moved 0.7 to 0.9 Å towards the defect's site.", "Where La has a partly filled d or f shell, its levels are less sure, since r²SCAN misplaces such a shell. Not every starting structure settled in the search for a distortion that traps an electron at a charge of +1, so a lower state at a charge of 0 may have been missed. At a charge of −1 the extra electrons spread widely from each of the search's usual starting structures that settled in PBEsol, whose conduction band lies too low. So four distorted starting structures were relaxed again at a k-point where that band lies 0.17 eV higher. The lowest structure that kept those electrons localised was relaxed in r²SCAN+rVV10 at the usual k-point, and kept them there too.", "These further numbers aren't settled. With a calculated band mass of 0.78 free-electron masses, a hydrogen-like model would bind the electron at a charge of 0 by roughly 0.024 eV.", "The remaining notes are on the crystal's structure and ground state.", "At its size, the gap in r²SCAN+rVV10 is typically 20 to 40% too narrow, by our tests, and can be under half the real one."], "on_the_method": {"known_error": "Twenty donors' levels were 0.15 eV from measured ones on average, but the seven deeper than 0.1 eV were 0.4 off and the worst 1.4; formation energies were 0.5 eV off for Schottky and Frenkel pairs, nearly all in halides, and a like calculation of neutral oxygen vacancies was 0.8 eV off."}}, "run_times": {"this_property": ["Our DFT code, r²SCAN single point (49 atoms, 2×2×2 k-mesh): 42 s on 4 vCPUs (AMD EPYC).", "Our DFT code, r²SCAN single point (49 atoms, 3×3×3 k-mesh): 23 s on 16 vCPUs (AMD EPYC).", "Our DFT code, r²SCAN single point with band energies, 4 runs (49 atoms): from 41 s (3×3×3 k-mesh, bands at 4 k-points) to 87 s (2×2×2 k-mesh, bands at 30 k-points) on 16 vCPUs, summing to 4.3 min.", "Our DFT code, HSE06 single point with band energies (49 atoms, 4 k-points, bands at 1 k-point): 15 min on 32 vCPUs (Intel Xeon).", "Our DFT code, r²SCAN DFPT Γ-point phonons, permittivity and Born charges with their ground state (49 atoms, 3×3×3 k-mesh, further k-points of its own for the field's response): 40 min on 16 vCPUs (Intel Xeon).", "Our DFT code, r²SCAN DFPT Γ-point phonons with their ground state (49 atoms, 4×4×4 k-mesh): 44 min on 16 vCPUs (Intel Xeon).", "pydefect, finite-size charge corrections, 13 runs: 2 s each on 4 vCPUs, summing to 26 s.", "Its runs, timed or not, include those on the perfect crystal, and any on an element, but not those behind its hull of competing phases."]}}